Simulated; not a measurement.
{"formula": "CeIrIn5", "space_group": "P4/mmm", "property": "Bader charges", "method": {"name": "r²SCAN, with Bader's analysis of the density", "program": "our DFT code", "known_error": "In our tests on over 100 crystals, our DFT code's and VASP's mean charges of an element differed by 0.01 e in the median, and by about 0.3 e at most, in perchlorates, where our DFT code's match a calculation with all the electrons."}, "notes": ["Sites are numbered by element in the order of the structure's list, and are given only where an element's atoms differ by 0.05 e or more.", "A Bader charge is not an oxidation state: in a salt it's usually smaller, and in an alloy it also counts how the atoms share the space.", "Our own script averages the atoms' charges, and gives any maximum of the density on a bond between two like atoms of a non-metal or metalloid to those atoms.", "Electrons between the atoms, as in an electride, count as an atom's unless the density has a maximum there.", "The values leave out spin–orbit coupling.", "The remaining notes are on the crystal's structure and ground state.", "r²SCAN leaves the 4f electron of trivalent Ce at the Fermi level, which can make an insulator a metal. A partly filled 4f shell has several states in r²SCAN, and a calculation can end in one that is up to 0.1 eV per atom above the lowest.", "r²SCAN can give a metal moments that are too large, or that the real one lacks, and can choose the wrong order."], "values": {"mean_charges_e": {"Ce": 1.23, "Ir": -1.37, "In": 0.03}, "charges_of_unlike_sites_e": {"In1": -0.45, "In2": 0.15}, "mean_basin_volumes_Å3": {"Ce": 21.9, "Ir": 25.0, "In": 23.7}}, "structure": {"cell": {"a": 4.698, "c": 7.506}, "sites": [["Ce", "1a", 0, 0, 0], ["Ir", "1b", 0, 0, 0.5], ["In", "1c", 0.5, 0.5, 0], ["In", "4i", 0, 0.5, 0.3042]], "relaxed_in": "r²SCAN", "starting_structure": "a calculated one from the Materials Project"}, "ground_state": {"method": "r²SCAN", "program": "our DFT code", "energy_above_hull_meV_per_atom": 0, "magnetic_order": "antiferromagnetic"}, "run_times": {"this_property": ["Our DFT code, r²SCAN single point with Bader charges (14 atoms, 256 k-points, spin-polarised): 39 s on 16 vCPUs (AMD EPYC)."]}}